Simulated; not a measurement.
{"formula": "Mg2(BO3)F", "space_group": "Pnma", "property": "point defect", "of": {"defect": "Be on B's site"}, "method": {"name": "DD-RSH-CAM supercell at one k-point, with the atoms held where r²SCAN left them after a search in PBEsol, and corrected for its size", "program": "VASP 6.6.1, with our DFT code for the band gap and the permittivities, and pydefect 0.10.1 for the correction", "known_error": "Four deep acceptors' levels were 0.4 to 1.2 eV deeper than measured."}, "notes": ["Charges from +1 to −1 were calculated, in a supercell of 112 atoms whose images lie 11.2 Å apart. There, at one mean-value k-point, away from Γ, VASP relaxed eight defect structures with PBEsol, and then, with r²SCAN, the best at each charge that the defect held. A relaxation stops, often at its first step in the second functional, once it is predicted to gain under 4 meV more in the first or 8 meV in the second, and that gain is counted. One that runs out of steps may have up to 50 meV left. The size correction (after Kumagai and Oba) uses a static permittivity of 5.9 to 9.1 by axis.", "The remaining notes are on the crystal's structure and ground state.", "The gap in r²SCAN is typically 20 to 30% too narrow, by our tests."], "caution": "Some of these results are doubtful; see the notes after them.", "structure": {"cell": {"a": 9.328, "b": 3.091, "c": 9.41}, "sites": [["Mg", "4c", 0.1017, 0.25, 0.1813], ["Mg", "4c", 0.1345, 0.25, 0.57], ["B", "4c", 0.173, 0.25, 0.87], ["O", "4c", 0.0285, 0.25, 0.8571], ["O", "4c", 0.2387, 0.25, 0.0025], ["O", "4c", 0.2569, 0.25, 0.7483], ["F", "4c", 0.0081, 0.25, 0.39]], "relaxed_in": "r²SCAN", "starting_structure": "a measured one from the Crystallography Open Database"}, "values": {"stable_charges": null, "transition_levels": null}, "ground_state": {"method": "r²SCAN", "program": "our DFT code", "energy_above_hull_meV_per_atom": 4, "magnetic_order": "none"}, "notes_on_the_results": {"notes": ["VASP then ran DD-RSH-CAM on three of the defect's structures and on the perfect cell, with the atoms held. Those are the states that were stable in r²SCAN or might become so, and the hybrid hasn't tested any other charge. The valence-band top is the perfect cell's highest level, moved by r²SCAN's step from its k-point to the true top, and the gap of 9.3 eV is DD-RSH-CAM's by our DFT code. DD-RSH-CAM's share of exact exchange falls from 100% at short range to 39% at long range, which is the inverse of the crystal's electronic permittivity, and is half way between at 0.3 Å.", "Its levels in DD-RSH-CAM aren't settled, since not every run finished soundly.", "Counting from the valence-band top, the study from r²SCAN's energies, in HSE06's gap of 6.5 eV, has (0/−1) at 1.86 eV. That puts (0/−1) 4.68 eV below HSE06's conduction-band bottom.", "These further numbers aren't settled. By DD-RSH-CAM's own states, at 0 and −1, (0/−1) lies 3.86 eV above the valence-band top."]}, "run_times": {"this_property": ["Our DFT code, r²SCAN DFPT permittivity and Born charges with their ground state (28 atoms, 32 k-points, further k-points of its own for the field's response): 15 s on 16 vCPUs (AMD EPYC).", "Our DFT code, RPA@r²SCAN dielectric matrix at one q-point with its ground state (28 atoms, 3 k-points, 1,132 empty bands, 150 eV screening cutoff): 23 s on 16 vCPUs (AMD EPYC).", "Our DFT code, DD-RSH-CAM single point (28 atoms, 24 k-points): 58 s on 16 vCPUs (AMD EPYC).", "Our DFT code, DD-RSH-CAM's screened stand-in single point with band energies (28 atoms, 24 k-points, bands at 2 k-points): 1.7 min on 16 vCPUs (AMD EPYC).", "Our DFT code, r²SCAN single point (28 atoms, 32 k-points): 9 s on 4 vCPUs (AMD EPYC).", "Our DFT code, HSE06 single point with band energies (28 atoms, 24 k-points, bands at 2 k-points): 66 s on 16 vCPUs (AMD EPYC).", "Our DFT code, r²SCAN single point with band energies (28 atoms, 108 k-points, bands at 4 k-points): 21 s on 4 vCPUs (AMD EPYC).", "Our DFT code, r²SCAN DFPT Γ-point phonons, permittivity and Born charges with their ground state (28 atoms, 32 k-points, further k-points of its own for the field's response): 67 s on 16 vCPUs (AMD EPYC).", "pydefect, finite-size charge corrections, 9 runs: 2 to 3 s each on 4 vCPUs (AMD EPYC), summing to 23 s.", "Its runs, timed or not, include those on the perfect crystal, and the semilocal search for the defect's structures."]}}